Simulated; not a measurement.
{"formula": "PaNp2S6", "space_group": "Immm", "property": "orbital make-up of the electronic states", "method": {"name": "r²SCAN, with Löwdin's projections of the states", "program": "our DFT code", "known_error": "In our tests on 61 crystals, our DFT code and VASP agreed within 0.05 eV on a centre and 1 point on a share nine times in ten, but another choice of orbitals often changes a share by 10 to 60% of itself, and typically moves a centre by 0.1 eV, or by 0.3 for an early metal's d and 0.7 for a metal's p."}, "notes": ["Our DFT code projects the states on free atoms' orbitals, made orthogonal by Löwdin's method, and our own script averages over energy, so counts and shares are approximate.", "A shell's centre is the mean energy of the middle 80% of its filled states, over all its element's atoms, and its marks are the means around their 10% and 90% points. Its count includes its share of the bonds, so a formally empty shell has one too.", "Energies are from the Fermi level, and states are counted down to −12 eV, or −17 for Pa 6d, Np 6d and S 3p. A shell may have gaps between its marks, so its centre is a mean and needn't be a level. Weight in a distant band can pull a mark far out, and the centre too.", "In reality the 5f states of Pa and Np are much changed by spin–orbit coupling and by correlation, which are left out, so their figures are only a rough guide.", "Densities of states are of both spins, and are converged to about 5%, except beside narrow peaks and in dips. Those at the Fermi level are averaged over about 0.1 eV, so beside a steep edge they take in its tail.", "The rest of the states lies in shells that aren't named, such as most elements' outer s, or in no orbital, as between the atoms. Most metals' empty p shells aren't projected on, so their neighbours' counts and shares take in part of that weight.", "The d shells of Pa and Np are wide enough to take in part of the neighbours' states, so their weight in the filled states and at the Fermi level can be too high.", "The remaining notes are on the crystal's structure and ground state.", "Few compounds of Pa have been made, so a missing competing phase is likelier than usual.", "A partly filled 5f shell has several states in r²SCAN, and a calculation can end in one that is up to 0.1 eV per atom above the lowest, with another gap and another ranking of the magnetic orders.", "The ground state's moments on neptunium are the spins alone, without the orbital moments that spin–orbit coupling brings. The real moments on neptunium, and their order, may be quite different, or they may vanish.", "r²SCAN puts the filled 5f levels of protactinium and neptunium too high and the empty ones too low, which can close a gap, and then makes its magnetic order unreliable.", "r²SCAN can give a metal moments that are too large, or that the real one lacks, and can choose the wrong order."], "caution": "The crystal's structure or ground state is in some doubt; see the notes after the results.", "values": {"filled_shells": {"Pa 6d": {"electrons_per_atom": 2.6, "centre_eV": null, "lower_mark_eV": null, "upper_mark_eV": -2.1}, "Pa 5f": {"electrons_per_atom": 1.7, "centre_eV": -2.28, "lower_mark_eV": -3.9, "upper_mark_eV": -1.1}, "Np 6d": {"electrons_per_atom": 2.0, "centre_eV": null, "lower_mark_eV": null, "upper_mark_eV": -1.8}, "Np 5f": {"electrons_per_atom": 4.1, "centre_eV": -0.91, "lower_mark_eV": -2.4, "upper_mark_eV": -0.4}, "S 3p": {"electrons_per_atom": 4.4, "centre_eV": -3.13, "lower_mark_eV": -4.8, "upper_mark_eV": -1.5}}, "states_at_the_fermi_level_per_eV_per_atom": 0.47, "mean_states_per_eV_per_atom_in_ranges_from_the_fermi_level": {"−1.5 to 0 eV": 0.72, "−0.3 to 0 eV": 0.33, "0 to 0.3 eV": 0.36, "0 to 1.5 eV": 1.26}, "shares_at_the_fermi_level_percent": {"Np 5f": 79, "S 3p": 9, "Pa 5f": 8, "Np 6d": 2, "Pa 6d": 1, "the rest": 1}, "states_at_the_fermi_level_per_eV_per_atom_of_its_element": {"Pa 6d": 0.05, "Pa 5f": 0.33, "Np 6d": 0.035, "Np 5f": 1.68, "S 3p": 0.066}}, "structure": {"cell": {"a": 4.68, "b": 6.527, "c": 13.629}, "sites": [["Pa", "2a", 0, 0, 0], ["Np", "4i", 0, 0, 0.3325], ["S", "4h", 0, 0.2608, 0.5], ["S", "8l", 0, 0.2496, 0.1627]], "relaxed_in": "r²SCAN", "starting_structure": "a calculated one from the Alexandria database"}, "ground_state": {"method": "r²SCAN", "program": "our DFT code", "energy_above_hull_meV_per_atom": 0, "magnetic_order": "ferromagnetic", "kind_of_order_is_decided_in_this_method": false}, "notes_on_the_results": {"notes": ["Part of Pa 6d lies far down, among the s bands, which pull its lower mark down to −12.8 eV, and can pull its centre too, which comes out at −5.61 eV, so neither is given as a value.", "Part of Np 6d lies far down, among the s bands, which pull its lower mark down to −12.7 eV, and can pull its centre too, which comes out at −5.18 eV, so neither is given as a value.", "Within 1.5 eV of the Fermi level the density of states, per eV and atom and averaged over about 0.1 eV, is highest (3.37) at +0.95 eV. It stays above half of that from +0.78 to +1.23 eV. Within 1.5 eV of the Fermi level it is lowest (0.015) at +0.35 eV.", "The remaining notes are on the crystal's structure and ground state.", "The magnetic order is undecided, since an order that lay near or below parallel spins in rougher runs has no final run on this structure.", "A distortion to a lower symmetry strains the crystal by up to 1.4% and shifts atoms by up to 0.02 Å, which is averaged out in the structure that is given."]}, "run_times": {"this_property": ["Our DFT code, r²SCAN single point with density of states (18 atoms, 8×8×8 k-mesh, 15×15×15 k-mesh for the density of states, spin-polarised): 24 min on 16 vCPUs (Intel Xeon)."]}}